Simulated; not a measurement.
{"formula": "Zr3Sn2S8", "space_group": "C2/m", "property": "relaxed structure and formation energy", "method": {"name": "r²SCAN+rVV10", "program": "dft", "known_error": "On compounds with a large volume per atom in our tests, it missed measured formation enthalpies by 0.06 eV per atom and volumes by 1.7% on average. Its competing phases and elements may have used any of our builds. Put on one zero, their energies agreed within 0.13 meV per atom in nine of ten, but about one magnetic run in fifty ended in another state."}, "notes": ["The values with spin–orbit coupling rest on a further run, with no atom moved. All the others leave it out.", "The hull is built from a list of measured and predicted phases of these elements, in the same method. Most of those were relaxed by a learned potential and then loosely by DFT, which in a few left the potential's cell as it was.", "In our tests the cohesive energies of 22 transition metals missed by 0.4 eV per atom on average, and a compound carries its elements' errors in proportion.", "A label such as Zr1 counts that element's sites, in the structure's order.", "Our list of phases has no other structure of this formula, so none was compared."], "caution": "Some of these results are doubtful; see the notes after them.", "values": {"formation_energy_eV_per_atom": -1.351, "energy_above_hull_meV_per_atom": 64, "cohesive_energy_eV_per_atom": 5.16, "band_gap_eV": 0.65, "gap_is_direct": false, "least_direct_gap_eV": 0.96, "density_g_per_cm3": 4.02, "volume_Å3_per_atom": 24.38, "magnetic_order": "none", "formation_energy_with_spin_orbit_eV_per_atom": -1.347, "band_gap_with_spin_orbit_eV": 0.64, "least_direct_gap_with_spin_orbit_eV": 0.95, "dimensions_of_bonding": 3, "is_polar": false, "nearest_neighbours_Å": {"Zr–S": 2.5, "Sn–S": 2.74}, "neighbours": {"Zr1": "6 S (2 at 2.55 and 4 at 2.56 Å) [ZrS₆ octahedron, angles 87 to 93°]", "Zr2": "6 S (2 at 2.50, 2 at 2.58 and 2 at 2.63 Å) [ZrS₆ octahedron, angles 85 to 97°]", "Sn": "6 S at 2.74 to 3.08 Å [SnS₆ trigonal prism]", "S1": "3 Zr (1 at 2.55 and 2 at 2.63 Å) and 1 Sn at 3.08 Å", "S2": "2 Zr at 2.50 Å (91° apart) and 1 Sn at 2.79 Å", "S3": "2 Zr at 2.56 and 2.58 Å and 2 Sn at 2.74 and 2.94 Å"}, "shortest_distances_of_other_pairs_Å": {"Zr–Zr": 3.56}, "lowest_mixture_of_other_formulas": [{"formula": "ZrSnS3", "space_group": "Pnma", "share_of_atoms": 0.769, "formation_energy_eV_per_atom": -1.301, "structure_is_from": "the Materials Project"}, {"formula": "ZrS2", "space_group": "P-3m1", "share_of_atoms": 0.231, "formation_energy_eV_per_atom": -1.796, "structure_is_from": "the Materials Project"}], "energy_above_that_mixture_meV_per_atom": 64}, "structure": {"cell": {"a": 13.908, "b": 7.414, "c": 6.462, "beta": 107.97}, "sites": [["Zr", "2a", 0, 0, 0], ["Zr", "4h", 0, 0.2597, 0.5], ["Sn", "4i", 0.272, 0, 0.8459], ["S", "4i", 0.1067, 0, 0.4004], ["S", "4i", 0.3849, 0, 0.5569], ["S", "8j", 0.1118, 0.2363, 0.8998]], "relaxed_in": "r²SCAN+rVV10", "before_relaxation": {"source": "a calculated one from the Alexandria database", "space_group": "C2/m", "cell": {"a": 14.04, "b": 7.503, "c": 6.513, "beta": 107.96}, "sites": [["Zr", "2a", 0, 0, 0], ["Zr", "4h", 0, 0.2617, 0.5], ["Sn", "4i", 0.2621, 0, 0.8398], ["S", "4i", 0.1061, 0, 0.4003], ["S", "4i", 0.3872, 0, 0.5609], ["S", "8j", 0.1124, 0.2344, 0.8993]]}}, "notes_on_the_results": {"notes": ["DFT reaches this structure both by itself and after a learned potential has taken the relaxation's first steps. No distortion of lower symmetry was looked for, except any that an order of spins or orbitals brings, so the crystal may be unstable against one.", "With a gap as narrow as this crystal's, r²SCAN+rVV10 can put the wrong valley lowest, as it does in Ge.", "Through its 6 S, Zr1 shares edges with 4 Zr and 2 Sn, and corners with 6 Sn. Through its 6 S, Zr2 shares edges with 4 Zr and 2 Sn, and corners with 4 Sn. Through its 6 S, Sn shares edges with 3 Zr and 2 Sn, and corners with 7 Zr.", "The formation energy is relative to ω-Zr (lower in r²SCAN+rVV10 than its usual form), grey Sn and orthorhombic S₈.", "No moments survive from a start with parallel spins.", "The band gap is indirect, from a point near k = (1, 0.25, 0) to Γ. The least direct gap lies at the zone-boundary point k = (1, 0, 0). Here k is in the reciprocal axes of the conventional cell.", "At its size, the gap in r²SCAN+rVV10 is typically 20 to 40% too narrow, by our tests, and can be under half the real one."]}, "run_times": {"relaxation_and_ground_state": ["The learned potential PET-MAD, first guess at the structure, which DFT may not use (13 atoms): 13 s on 4 vCPUs (Intel Xeon).", "r²SCAN+rVV10 single point, 3 runs (13 atoms): from 8 s (48 k-points) to 14 s (32 k-points, spin-polarised) on 4 vCPUs (AMD EPYC), summing to 35 s.", "r²SCAN+rVV10 single point, 2 runs (13 atoms, 192 k-points): 9 to 12 s each on 16 vCPUs (AMD EPYC).", "r²SCAN+rVV10 relaxation, 4 runs (13 atoms): from 7 s (135 k-points, 2 steps) to 18 s (60 k-points, 9 steps) on 16 vCPUs (AMD EPYC), summing to 42 s.", "r²SCAN+rVV10 single point with band energies, 4 runs (13 atoms, 75 k-points): from 6 s (bands at 15 k-points) to 12 s (bands at 115 k-points) on 16 vCPUs (AMD EPYC), summing to 33 s.", "r²SCAN+rVV10+SOC single point with band energies (13 atoms, 48 k-points, bands at 12 k-points): 14 s on 16 vCPUs (AMD EPYC).", "Together these used 33 vCPU-minutes."]}}